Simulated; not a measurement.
{"material": "amorphous Al₇₇B₁₈Si₅ oxide", "family": "silicate glasses and oxynitrides", "design": {"base": "Al", "second": "B", "second_percent": 18, "third": "Si", "third_percent": 5, "fourth": null, "fourth_percent": 0, "nitrogen": 0}, "nominal_atomic_percent": {"Al": 30.5, "B": 7.13, "O": 60.4, "Si": 1.98}, "method": "One cell of this glass, which learned potentials quenched from the melt and DFT then relaxed. One cell's values scatter about the glass's. Springs kept the hot anions from pairing. So fast a quench leaves more disorder than a real glass has, and the composition may really crystallise or unmix. VASP then calculated the cells in r²SCAN+rVV10 at one k-point, without spin. A cell counts as relaxed if no force is over 0.15 eV/Å. A learned potential proposes how the ions follow a strain or a field, and directions in which it slides are pinned. That can leave one cell's modulus a fifth too high. The moduli are Voigt's averages, an upper bound. Neighbours are counted within 1.32 times the cation's usual distance to its three nearest anions, and their means are over the cations. The mean bond length averages each kind of bond's median. The formation energy is from the elements' crystals and molecules, whose runs had their own cutoff and k-meshes, with no correction. The electrons' responses are plain r²SCAN's. The spectrum is of independent electrons on a finer mesh, with the empty bands raised by HSE06's shift. Tauc's line is fitted where α is 30,000 to 200,000 per cm, and no gap is given where it ends well below the cells' lowest transitions. The index is at 633 nm, from ε∞ in a finite field, with that spectrum's dispersion.", "check_against_measurements": {"summary": "Against measurements on dense films and bulk glasses of oxides and oxynitrides, this method's mean error, and its root-mean-square error in a change, were: density 1% low and 5% (45 cases); Young's modulus 18% low and 21% (29 cases); index 1% high and 3% (34 cases); dielectric constant κ 3% low and 37% (76 cases); Tauc gap 13% low and 23% (31 cases, and 1 with no value). Over amorphous materials of all sorts, they were 1% high and 2% for 50 bond lengths, and 1% high and 13% for 53 coordination numbers. No formation energy or thermal conductivity was compared.", "properties": {"density": {"bar": "met", "least_change_taken_as_resolved": "12%"}, "Young's modulus": {"bar": "missed, with an error in a change of 21% (23% among films), against a bar of 11% and 64% for predicting no change", "least_change_taken_as_resolved": "26%"}, "refractive index": {"bar": "missed, with an error in a change of 4.1% among films, against a bar of 3.5% and 19% for predicting no change", "least_change_taken_as_resolved": "7%"}, "dielectric constant κ": {"bar": "missed, with an error in a change of 37% (45% among films), against a bar of 15% and 90% for predicting no change", "least_change_taken_as_resolved": "57%"}, "Tauc gap": {"bar": "missed, with an error in a change of 23%, against a bar of 9% and 39% for predicting no change", "least_change_taken_as_resolved": "26%"}, "mean bond length": {"bar": "missed, with an error in a change of 2.7% among films, against a bar of 2% and 22% for predicting no change", "least_change_taken_as_resolved": "4%"}, "mean coordination number": {"bar": "missed, with an error in a change of 13% (15% among films), against a bar of 10% and 69% for predicting no change", "least_change_taken_as_resolved": "17%"}}}, "atoms_in_the_cell": {"Al": 31, "B": 7, "O": 61, "Si": 2}, "density_g_per_cm3": 2.954, "youngs_modulus_gpa": 135.287, "mean_coordination": 4.4, "mean_bond_length_angstrom": 1.755, "formation_energy_ev_per_atom": -3.064, "static_dielectric_constant": 7.226, "refractive_index": 1.638, "tauc_gap_ev": 5.865, "bulk_modulus_gpa": 83.599, "shear_modulus_gpa": 54.982, "electronic_dielectric_constant": 2.646, "hse06_gap_between_levels_at_gamma_ev": 5.737, "failures": [], "structure_from_the_learned_potential": {"cubic_cell_side_angstrom": 10.305, "positions_angstrom": {"Al": [[3.273, 6.993, 10.093], [10.089, 4.701, 3.378], [5.347, 5.223, 4.718], [7.805, 6.702, 4.65], [0.259, 1.599, 7.709], [1.767, 4.698, 0.86], [4.823, 5.556, 7.734], [5.152, 3.119, 7.039], [5.976, 2.185, 4.547], [9.561, 2.986, 0.145], [5.278, 8.129, 3.084], [7.809, 9.958, 3.4], [2.33, 6.496, 3.405], [2.053, 9.968, 9.518], [9.074, 5.884, 0.122], [9.469, 8.463, 10.02], [8.651, 6.743, 7.579], [0.583, 2.741, 5.367], [1.724, 1.712, 2.016], [5.686, 7.79, 5.886], [8.02, 1.033, 6.246], [7.533, 4.225, 6.585], [5.644, 9.938, 8.7], [0.886, 0.081, 3.942], [0.554, 8.937, 6.838], [2.1, 3.952, 7.978], [6.765, 10.083, 0.823], [2.272, 8.78, 1.929], [9.638, 0.295, 1.248], [6.133, 7.017, 10.198], [9.628, 7.779, 2.855]], "B": [[8.234, 9.46, 7.633], [2.898, 2.576, 0.137], [4.394, 10.229, 5.026], [3.955, 9.612, 7.247], [1.064, 6.653, 8.629], [4.441, 5.85, 1.996], [5.043, 1.874, 9.498]], "O": [[2.58, 3.132, 1.503], [10.196, 4.604, 0.541], [3.521, 7.872, 2.853], [3.42, 5.724, 1.077], [1.084, 9.456, 5.302], [7.305, 0.709, 4.681], [1.336, 5.153, 2.618], [2.076, 0.066, 2.599], [8.527, 8.418, 8.449], [4.709, 6.597, 9.148], [1.1, 1.883, 3.922], [2.921, 8.614, 0.301], [7.951, 3.284, 0.798], [5.51, 6.663, 1.577], [4.288, 2.76, 10.139], [7.16, 5.015, 5.049], [0.971, 0.038, 8.051], [6.1, 8.763, 9.995], [6.437, 2.974, 3.07], [3.648, 9.918, 8.538], [4.941, 3.536, 5.296], [5.027, 9.033, 4.715], [6.056, 6.95, 4.158], [1.487, 7.892, 8.094], [2.016, 3.513, 9.659], [6.957, 2.508, 6.292], [8.417, 9.811, 0.274], [9.186, 7.365, 1.135], [7.889, 1.04, 2.064], [8.845, 5.032, 7.29], [7.204, 0.05, 7.734], [5.14, 8.849, 7.265], [6.361, 9.349, 2.37], [7.533, 6.176, 9.674], [1.989, 6.413, 5.102], [2.431, 1.191, 0.171], [4.761, 6.295, 6.16], [9.596, 1.862, 6.176], [3.75, 4.179, 7.616], [4.191, 5.411, 3.266], [9.074, 3.31, 3.183], [9.742, 9.881, 2.899], [5.108, 1.717, 8.126], [8.264, 8.322, 3.926], [0.544, 9.487, 0.296], [9.097, 9.762, 6.642], [0.308, 4.497, 5.148], [9.203, 6.172, 3.592], [0.1, 1.85, 1.257], [7.37, 7.338, 6.37], [9.968, 6.72, 9.065], [9.598, 2.267, 8.921], [4.64, 1.053, 4.393], [10.038, 7.157, 6.318], [1.253, 5.477, 7.523], [1.823, 6.141, 9.723], [1.478, 2.696, 6.933], [6.176, 4.455, 7.703], [3.531, 10.213, 6.131], [5.778, 0.861, 10.116], [1.097, 7.742, 2.731]], "Si": [[0.766, 5.912, 5.987], [7.816, 2.734, 2.308]]}}, "structure_relaxed_by_dft": {"cubic_cell_side_angstrom": 10.301, "positions_angstrom": {"Al": [[3.271, 6.995, 10.086], [10.086, 4.699, 3.376], [5.35, 5.216, 4.718], [7.812, 6.698, 4.654], [0.261, 1.598, 7.701], [1.765, 4.7, 0.855], [4.824, 5.554, 7.739], [5.149, 3.114, 7.042], [5.971, 2.183, 4.549], [9.551, 2.978, 0.135], [5.289, 8.119, 3.083], [7.809, 9.954, 3.4], [2.333, 6.488, 3.398], [2.051, 9.973, 9.52], [9.066, 5.879, 0.12], [9.462, 8.456, 10.01], [8.647, 6.735, 7.585], [0.593, 2.745, 5.364], [1.727, 1.712, 2.016], [5.684, 7.784, 5.886], [8.019, 1.04, 6.246], [7.536, 4.216, 6.588], [5.638, 9.949, 8.692], [0.876, 0.08, 3.937], [0.565, 8.937, 6.836], [2.101, 3.954, 7.977], [6.76, 10.087, 0.827], [2.286, 8.777, 1.941], [9.635, 0.289, 1.235], [6.131, 7.024, 10.196], [9.626, 7.777, 2.853]], "B": [[8.23, 9.457, 7.628], [2.905, 2.579, 0.147], [4.386, 10.218, 5.021], [3.94, 9.596, 7.246], [1.059, 6.642, 8.62], [4.437, 5.846, 1.998], [5.053, 1.886, 9.507]], "O": [[2.577, 3.14, 1.513], [10.19, 4.595, 0.524], [3.53, 7.869, 2.859], [3.41, 5.728, 1.08], [1.078, 9.438, 5.288], [7.304, 0.715, 4.679], [1.326, 5.156, 2.61], [2.072, 0.064, 2.601], [8.529, 8.414, 8.443], [4.708, 6.598, 9.148], [1.087, 1.882, 3.915], [2.913, 8.612, 0.307], [7.942, 3.279, 0.788], [5.511, 6.663, 1.578], [4.3, 2.774, 10.153], [7.166, 5.01, 5.055], [0.99, 0.045, 8.038], [6.087, 8.768, 9.992], [6.43, 2.975, 3.07], [3.642, 9.907, 8.541], [4.94, 3.536, 5.299], [5.026, 9.021, 4.713], [6.065, 6.941, 4.159], [1.482, 7.89, 8.083], [2.018, 3.512, 9.656], [6.946, 2.505, 6.295], [8.406, 9.797, 0.276], [9.186, 7.357, 1.135], [7.886, 1.038, 2.065], [8.848, 5.025, 7.294], [7.196, 0.054, 7.725], [5.139, 8.847, 7.259], [6.362, 9.343, 2.374], [7.527, 6.178, 9.662], [1.986, 6.416, 5.095], [2.442, 1.19, 0.181], [4.762, 6.287, 6.161], [9.592, 1.874, 6.169], [3.752, 4.177, 7.62], [4.187, 5.41, 3.274], [9.065, 3.319, 3.17], [9.739, 9.871, 2.887], [5.098, 1.713, 8.129], [8.263, 8.32, 3.93], [0.538, 9.491, 0.274], [9.103, 9.769, 6.644], [0.311, 4.496, 5.143], [9.204, 6.171, 3.596], [0.098, 1.846, 1.25], [7.365, 7.335, 6.378], [9.959, 6.712, 9.062], [9.578, 2.235, 8.917], [4.635, 1.051, 4.394], [10.023, 7.152, 6.314], [1.25, 5.475, 7.519], [1.822, 6.136, 9.72], [1.479, 2.699, 6.931], [6.176, 4.455, 7.696], [3.517, 10.201, 6.127], [5.79, 0.873, 10.12], [1.101, 7.737, 2.724]], "Si": [[0.762, 5.912, 5.98], [7.807, 2.729, 2.302]]}}, "run_times": ["melt and quench on the learned potential PET-MAD-S 1.6 (with VASP's single points, to correct its pressure), 6 runs (101 atoms): 5,115 to 7,862 s each on 4 vCPUs (AMD EPYC, Intel Xeon).", "r²SCAN+rVV10 relaxation in VASP, 6 runs (101 atoms): 239 to 658 s each on 16 vCPUs (AMD EPYC, Intel Xeon).", "r²SCAN response to a field in VASP, 4 runs (101 atoms): 446 to 848 s each on 16 vCPUs (AMD EPYC, Intel Xeon).", "r²SCAN+rVV10 force constants in VASP, 4 runs (101 atoms): 342 to 526 s each on 16 vCPUs (AMD EPYC, Intel Xeon).", "r²SCAN+rVV10 elastic constants in VASP, 6 runs (101 atoms): 420 to 846 s each on 16 vCPUs (AMD EPYC, Intel Xeon).", "HSE06 levels in VASP, 4 runs (101 atoms): 81 to 123 s each on 16 vCPUs (AMD EPYC, Intel Xeon).", "r²SCAN optical spectrum in VASP, 4 runs (101 atoms): 201 to 590 s each on 16 vCPUs (AMD EPYC, Intel Xeon)."]}